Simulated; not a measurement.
{"formula": "La8SiSe4S3", "space_group": "R-3m", "property": "Bader charges", "method": {"name": "r²SCAN+rVV10, with Bader's analysis of the density", "program": "our DFT code", "known_error": "In our tests on over 100 crystals, our DFT code's and VASP's mean charges of an element differed by 0.01 e in the median, and by about 0.3 e at most, in perchlorates, where our DFT code's match a calculation with all the electrons."}, "notes": ["A Bader charge is not an oxidation state: in a salt it's usually smaller, and in an alloy it also counts how the atoms share the space.", "Our own script averages the atoms' charges, and gives any maximum of the density on a bond between two like atoms of a non-metal or metalloid to those atoms.", "Electrons between the atoms, as in an electride, count as an atom's unless the density has a maximum there."], "structure": {"cell": {"a": 8.48, "c": 21.114}, "sites": [["La", "6c", 0, 0, 0.2558], ["La", "18h", 0.1666, 0.8334, 0.5884], ["Si", "3a", 0, 0, 0], ["Se", "3b", 0, 0, 0.5], ["Se", "9d", 0.5, 0, 0.5], ["S", "9e", 0.5, 0, 0]], "relaxed_in": "r²SCAN+rVV10", "starting_structure": "a calculated one from the Alexandria database"}, "values": {"mean_charges_e": {"La": 1.56, "Si": -1.97, "Se": -1.45, "S": -1.58}, "mean_basin_volumes_Å3": {"La": 23.2, "Si": 33.9, "Se": 33.2, "S": 28.6}}, "ground_state": {"method": "r²SCAN+rVV10", "program": "our DFT code", "energy_above_hull_meV_per_atom": 6, "magnetic_order": "none"}, "run_times": {"this_property": ["Our DFT code, r²SCAN+rVV10 single point with Bader charges (16 atoms, 8×8×8 k-mesh): 33 s on 16 vCPUs (AMD EPYC)."]}}